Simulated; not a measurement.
{"formula": "Ni2IrZn", "space_group": "Pmm2", "property": "Mössbauer parameters", "of": {"nucleus": "193Ir"}, "method": {"name": "r²SCAN", "program": "dft", "known_error": "These runs use the DFT code's usual PAW data, as the ground state did."}, "notes": ["The hyperfine field rests on the calculated magnetic order, leaves out its orbital and dipolar parts, which can be as large, and isn't given as a value. It has hardly been tested at this nucleus, and may be several times off.", "Spin–orbit coupling is left out, which can move the gradients at and beside Ir. In our tests it moved some heavy elements' by next to nothing, and Bi's in Bi₂Se₃ by over half.", "The gradients are those of the magnetic state, whose order, uneven filling of the orbitals or slight distortion can give a site a gradient or an asymmetry that the structure's symmetry forbids."], "caution": "The crystal's structure or ground state is in some doubt; see the notes after the results.", "values": {"sites": {"Ir": {"isomer_shift_mm_per_s": 0.78, "quadrupole_splitting_mm_per_s": -0.15, "Vzz_1e21_V_per_m2": -0.98, "asymmetry": 0.18, "Vzz_axis": "along c", "contact_hyperfine_field_T": null}}}, "structure": {"cell": {"a": 2.618, "b": 4.199, "c": 4.395}, "sites": [["Ni", "1a", 0, 0, 0], ["Ni", "1b", 0, 0.5, 0.358], ["Ir", "1c", 0.5, 0, 0.49], ["Zn", "1d", 0.5, 0.5, 0.865]], "relaxed_in": "r²SCAN", "starting_structure": "a calculated one from the Alexandria database"}, "ground_state": {"method": "r²SCAN", "program": "dft", "energy_above_hull_meV_per_atom": 34, "magnetic_order": "ferromagnetic", "kind_of_order_is_decided_in_this_method": false}, "notes_on_the_results": {"notes": ["The parameters are for atoms at rest. Velocities are for the γ ray of 73 keV. The splitting has the sign of eQVzz, for the ground level's tabulated quadrupole moment Q of +751 mb (Stone, IAEA, INDC(NDS)-0833, 2021).", "At Ir the calculation gives a contact hyperfine field of −6.5 T, counted as positive along the crystal's net spin moment.", "By Löwdin's projections in the DFT code, Ir's d orbitals hold 8.11 electrons, and dxy + dx²−y² − (dxz + dyz)/2 − dz² is −0.10, with z along the axis of Vzz. These counts move charge from anions to cations, so they compare only between sites with like neighbours, and to about 0.03 electron. A positive imbalance makes Vzz more positive, but uneven p orbitals, which aren't counted, often outweigh it.", "The isomer shift is against Ir metal, from the density at the nucleus by a straight line that is fitted to the measured shifts of 7 sites. So few sites make the known error itself unsure, and five of them are complex ions, which we calculated in salts of our own choice.", "The remaining notes are on the crystal's structure and ground state.", "Another structure of this formula, one from Alexandria in space group Cmmm, lies 23 meV per atom below the crystal.", "The magnetic order is undecided, since the lowest states are too close to rank with confidence. DFT often gives a metal weak moments that the real one lacks, so this one's may not be real.", "The moments vanish in a run with spin–orbit coupling, so the magnetic order that is given may exist only without it."]}, "run_times": {"this_property": ["r²SCAN single point with electric field gradients (4 atoms, 20,520 k-points, spin-polarised): 5.1 min on 16 vCPUs (Intel Xeon).", "r²SCAN single point with electric field gradients on a coarser k-mesh as a check (4 atoms, 8,008 k-points, spin-polarised): 5.6 min on 16 vCPUs (Intel Xeon).", "r²SCAN single point (4 atoms, 4,356 k-points, spin-polarised): 2.5 min on 16 vCPUs (Intel Xeon).", "Together these used 3.5 vCPU-hours."]}}